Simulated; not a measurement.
{"formula": "SrIrP", "space_group": "P2_13", "property": "Raman spectrum", "method": {"name": "harmonic modes at Γ, from force constants by perturbation theory in r²SCAN", "program": "The DFT code, with our own scripts for the modes and their symmetries", "known_error": "In our tests on 8 metals, half of 23 measured Raman lines were met within 2.1%, but three were 13 to 15% off."}, "notes": ["Only a few kinds of bond are examined in naming a mode's motion, so it may also stretch others.", "The lines' areas aren't calculated.", "The k-points can move a metal's low modes far: in our tests a denser mesh raised one by half in one metal, and made a large imaginary one real in another.", "The values leave out spin–orbit coupling."], "caution": "Some of these results are doubtful; see the notes after them.", "values": {"lines_allowed_by_symmetry": 14, "strongest_line_cm-1": null, "strongest_line_percent_of_area": null, "strongest_line_efficiency_1e-9_per_cm_per_sr": null, "total_efficiency_1e-9_per_cm_per_sr": null, "lines": [{"frequency_cm-1": 74, "symmetry": "E", "kinetic_energy_and_motion": "Ir 74%"}, {"frequency_cm-1": 95, "symmetry": "A", "kinetic_energy_and_motion": "Ir 99%"}, {"frequency_cm-1": 100, "symmetry": "T", "kinetic_energy_and_motion": "Ir 54%, Sr 41%"}, {"frequency_cm-1": 104, "symmetry": "A", "kinetic_energy_and_motion": "Sr 95%"}, {"frequency_cm-1": 117, "symmetry": "E", "kinetic_energy_and_motion": "Sr 85%"}, {"frequency_cm-1": 119, "symmetry": "T", "kinetic_energy_and_motion": "Sr 50%, Ir 49%"}, {"frequency_cm-1": 128, "symmetry": "T", "kinetic_energy_and_motion": "Sr 71%, Ir 27%"}, {"frequency_cm-1": 134, "symmetry": "T", "kinetic_energy_and_motion": "Sr 84%"}, {"frequency_cm-1": 146, "symmetry": "T", "kinetic_energy_and_motion": "Ir 76%, Sr 20%"}, {"frequency_cm-1": 223, "symmetry": "A", "kinetic_energy_and_motion": "P 96%"}, {"frequency_cm-1": 237, "symmetry": "T", "kinetic_energy_and_motion": "P 91%"}, {"frequency_cm-1": 376, "symmetry": "E", "kinetic_energy_and_motion": "P 88%; stretches Ir–P"}, {"frequency_cm-1": 383, "symmetry": "T", "kinetic_energy_and_motion": "P 89%; stretches Ir–P"}, {"frequency_cm-1": 412, "symmetry": "T", "kinetic_energy_and_motion": "P 98%; stretches Ir–P"}], "optical_modes_by_where_symmetry_allows_them": {"Raman": "3A + 3E", "Raman and infrared": "8T"}}, "structure": {"cell": {"a": 6.341}, "sites": [["Sr", "4a", 0.1211, 0.1211, 0.1211], ["Ir", "4a", 0.4082, 0.4082, 0.4082], ["P", "4a", 0.84, 0.84, 0.84]], "relaxed_in": "r²SCAN", "starting_structure": "a calculated one from the Materials Project"}, "ground_state": {"method": "r²SCAN", "program": "dft", "energy_above_hull_meV_per_atom": 0, "magnetic_order": "none"}, "notes_on_the_results": {"notes": ["In r²SCAN the crystal has no gap, so any laser would be in resonance.", "A separate calculation of its harmonic spectrum, by frozen waves, found no imaginary mode at its own wavevectors."]}, "run_times": {"this_property": ["r²SCAN DFPT Γ-point phonons with their ground state (12 atoms, 432 k-points): 7.9 min on 16 vCPUs (AMD EPYC)."]}}